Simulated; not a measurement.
{"formula": "TeO3", "space_group": "C2/m", "property": "lattice thermal conductivity", "of": {"temperature_K": 300}, "method": {"name": "the phonons' Boltzmann equation with three-phonon, four-phonon and isotope scattering, and wave-like tunnelling between branches, on forces from r²SCAN+rVV10", "program": "The DFT code, phono3py 4.13 and FourPhonon 1.3, with our own scripts for the force constants", "known_error": "In our test of r²SCAN+rVV10 near 300 K on 14 crystals of layers or chains, and none of molecules, it was typically a factor of 1.4 from the measured value, and mostly too high."}, "notes": ["The conductivity is a mean over directions, for the perfect lattice as it is at 0 K, whether or not that survives to this temperature.", "The force constants were fitted to the forces in 178 randomly displaced supercells, with Born charges found by perturbation theory with r²SCAN.", "Across weak bonds the value is the least sure: in three layered crystals, other random supercells moved it by 11 to 24%, and the ratio of the best direction to the worst by up to 37%.", "The strongest bonds set the cubic forces' share, which says little of a loosely held atom.", "The carriers' medians are weighted by the heat that each mode carries, and that of the free path needn't be the product of the other two. These medians follow whichever modes still carry the heat, so more scattering can raise them.", "The carriers' speed along a direction is only its part that way, and the figures that name no direction are of the mean.", "Branches are counted from the lowest at each wavevector.", "The phonons' mesh has 1,210 wavevectors, and a listed mode's share of the heat is that of all its equivalent wavevectors together. The modes nearest Γ also stand for the longer waves that the mesh misses, so their shares, and those of the lowest frequencies, depend on the mesh.", "The grains' walls are taken to scatter every phonon. The values by axis within one grain have the bulk crystal's tunnelling.", "An element's sites are numbered in the order in which the structure lists them.", "Wavevectors q are in the reciprocal axes of the conventional cell.", "The values leave out spin–orbit coupling.", "The remaining notes are on the crystal's structure and ground state.", "The gap in r²SCAN+rVV10 is typically 20 to 30% too narrow, by our tests."], "caution": "The crystal's structure or ground state is in some doubt; see the notes after the results.", "structure": {"cell": {"a": 5.166, "b": 8.939, "c": 4.975, "beta": 109.62}, "sites": [["Te", "4g", 0, 0.1664, 0], ["O", "4i", 0.1961, 0, 0.2314], ["O", "8j", 0.2375, 0.1885, 0.7707]], "relaxed_in": "r²SCAN+rVV10", "starting_structure": "a calculated one from the Alexandria database"}, "values": {"conductivity_W_per_m_K": 38, "conductivity_by_axis_W_per_m_K": {"a": 56, "b": 54, "c": 10}, "principal_conductivities_W_per_m_K": [3.9, 54, 56], "isotopically_pure_conductivity_W_per_m_K": 40, "conductivity_in_100_nm_grains_W_per_m_K": 16, "conductivity_by_axis_within_one_100_nm_grain_W_per_m_K": {"a": 23, "b": 22, "c": 4.4}, "frequency_below_which_heat_is_carried_in_100_nm_grains_cm-1": {"50%": 97, "90%": 282}, "percent_of_heat_by_the_lowest_three_branches_in_100_nm_grains": 63, "lattice_thermal_diffusivity_mm2_per_s": 18, "isochoric_heat_capacity_MJ_per_m3_K": 2.14, "heat_carriers": {"median_free_path_nm": 140, "median_speed_km_per_s": 4.6, "median_lifetime_ps": 34, "percent_of_heat_capacity_that_carries_half_the_heat": 1.4}, "heat_carriers_along_the_best_direction": {"median_speed_km_per_s": 3.7, "median_lifetime_ps": 34, "percent_of_heat_capacity_that_carries_half_the_heat": 0.85}, "heat_carriers_along_the_worst_direction": {"median_speed_km_per_s": 1.3, "median_lifetime_ps": 40, "percent_of_heat_capacity_that_carries_half_the_heat": 0.53}, "frequency_below_which_heat_is_carried_cm-1": {"50%": 66, "90%": 184}, "percent_of_heat_by_frequency_cm-1": {"0 to 50": 28, "50 to 100": 43, "100 to 150": 13, "150 to 200": 7, "200 to 250": 1, "250 to 300": 4, "over 300": 3}, "percent_of_heat_by_branch": {"1": 12, "2": 23, "3": 45, "4": 12, "5": 0, "6": 1, "7 to 24": 7}, "modes_that_carry_the_most_heat": [{"branch": 3, "at": "q = (0, 1/5, 1/11)", "equivalent_wavevectors": 4, "frequency_cm-1": 50, "speed_km_per_s": 6.4, "lifetime_ps": 150, "percent_of_heat": 3.7}, {"branch": 3, "at": "q = (1/11, 0, 0)", "equivalent_wavevectors": 2, "frequency_cm-1": 39, "speed_km_per_s": 6.4, "lifetime_ps": 280, "percent_of_heat": 3.3}, {"branch": 3, "at": "q = (1/11, 0, −1/11)", "equivalent_wavevectors": 2, "frequency_cm-1": 39, "speed_km_per_s": 6.3, "lifetime_ps": 250, "percent_of_heat": 3.1}, {"branch": 3, "at": "q = (0, 1/5, 0)", "equivalent_wavevectors": 2, "frequency_cm-1": 49, "speed_km_per_s": 6.6, "lifetime_ps": 180, "percent_of_heat": 3.0}, {"branch": 3, "at": "q = (1/11, 1/5, 0)", "equivalent_wavevectors": 4, "frequency_cm-1": 62, "speed_km_per_s": 6.3, "lifetime_ps": 99, "percent_of_heat": 2.3}, {"branch": 3, "at": "q = (1/11, 1/5, −1/11)", "equivalent_wavevectors": 4, "frequency_cm-1": 62, "speed_km_per_s": 6.3, "lifetime_ps": 93, "percent_of_heat": 2.1}, {"branch": 3, "at": "q = (0, 1/5, 2/11)", "equivalent_wavevectors": 4, "frequency_cm-1": 52, "speed_km_per_s": 6.1, "lifetime_ps": 91, "percent_of_heat": 1.5}, {"branch": 2, "at": "q = (1/11, 0, 0)", "equivalent_wavevectors": 2, "frequency_cm-1": 18, "speed_km_per_s": 3.1, "lifetime_ps": 510, "percent_of_heat": 1.4}], "heat_capacity_weighted_anharmonic_linewidth_percent_of_frequency": 0.64, "cubic_forces_at_classical_thermal_displacements_percent_of_harmonic": 12, "four_phonon_percent_of_heat_carrying_phonons_scattering": 5, "tunnelling_percent_of_conductivity": 0}, "ground_state": {"method": "r²SCAN+rVV10", "program": "dft", "energy_above_hull_meV_per_atom": 72, "magnetic_order": "none"}, "notes_on_the_results": {"notes": ["The direction of the lowest principal value lies 1° from the normal to a and b.", "The conductivity would be 7% higher without four-phonon scattering, and 8% lower in the relaxation-time approximation.", "Our own correction for the longest sound waves, which phono3py's mesh samples poorly, gives 11% of the conductivity.", "By the fitted force constants, the lowest optical mode at Γ is 133 cm⁻¹, moving the atoms mostly along c, with 94% of its kinetic energy on Te; and the lowest mode of the waves that double the cell, at q = (0, 0, 1/2), is 33 cm⁻¹, moving the atoms mostly along b, with 74% of its kinetic energy on Te and 26% on O (18% on O2). Under 40 cm⁻¹ the fit can be off by tens of cm⁻¹, and can hide a weak instability.", "A separate calculation of its harmonic spectrum, by frozen waves, found no imaginary mode at its own wavevectors.", "The remaining notes are on the crystal's structure and ground state.", "The crystal lies 72 meV per atom above another structure of this formula, a measured one (COD 7035629) in space group R-3c, whose strongest bonds, judged by their lengths, form a three-dimensional network."]}, "run_times": {"this_property": ["Drawing of randomly displaced supercells: 1 s on 4 vCPUs (AMD EPYC).", "r²SCAN+rVV10 single point, 48 runs (40 atoms): from 7 s to 15 s (both of those: 12 k-points) on 16 vCPUs (AMD EPYC), summing to 7.4 min.", "r²SCAN+rVV10 single point, 134 runs: from 8 s (24 atoms, 2×2×2 k-mesh) to 18 s (40 atoms, 2×2×2 k-mesh) on 4 vCPUs (AMD EPYC), summing to 29 min.", "r²SCAN DFPT permittivity and Born charges with their ground state (8 atoms, 100 k-points, further k-points of its own for the field's response): 12 s on 16 vCPUs (AMD EPYC).", "phono3py and FourPhonon, phonon Boltzmann transport with three-phonon scattering and randomly sampled four-phonon processes, after a fit of force constants to given forces (8 atoms, 1,210 three-phonon q-points): 6.2 min on 16 vCPUs (Intel Xeon).", "Together these used 5.6 vCPU-hours."]}}